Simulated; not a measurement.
{"step": "NbBr5* + Si* → NbBr4* + SiBr*", "face": "NbSi₂(10-12)", "about": "Part of a network of reactions for the thermal atomic layer deposition of NbSi2 on itself. The slab was cut from the crystal at rev-vdW-DF2's lattice (a = 4.810, c = 6.607 Å), and is 7.6 Å thick, with its lowest 52% of atoms held and Si outermost. In rev-vdW-DF2 it had the lowest surface energy, by only 1 to 3%, of 24 endings of 6 low-index faces that aren't polar, each in its smallest cell, at chemical potentials midway between those of the film's equilibria with its two neighbouring solids. In rev-vdW-DF2's tests of this slab with Cl, CO and an adatom, a finer k-mesh than the energies' moved an energy of adsorption by up to 0.006 eV (0.5%), a wider cell (where the site was the same) by 0.01 eV (1.0%), and more held layers by 0.03 eV (2.5%), where the percentages are of those energies' mean size.", "method": "Plane-wave PAW DFT in our DFT code. rev-vdW-DF2 made the structures and vibrations, from starts that learned potentials proposed, and r²SCAN+rVV10, optB88-vdW and RPBE are single points on those structures. optB88-vdW is close kin to rev-vdW-DF2, so their agreement shows little, and RPBE has no dispersion, so it binds large fragments too weakly. A star marks what is adsorbed. Each fragment is alone in its cell on a clean face, where a film that grows is crowded and rough. Energies are electronic, with no zero-point energy unless they say so. The slab is Nb27Si60, with its lowest 45 atoms held, in a cell of 1.53 nm² by 25 Å, with a dipole correction. Its k-mesh is 2×2 shifted for structures and 3×3 shifted for energies, which are extrapolated from a Gaussian smearing of 0.2 eV. Each energy had a search for lower electronic states. rev-vdW-DF2's also tested for a magnet, and the other methods have spin only where it found one. Wavenumbers are with the slab held still, so by the reduced mass the stretch of a bond to one of its atoms is too low, by up to about half where that atom is much the lighter. Reactants and products are each at their lowest found, and apart, from runs that aren't among those timed here. For a metal complex that any cycle doses, a whole silane, H2, O2, O3 and N2O, that is only among the forms in which it lands from the gas. Atoms count as bonded within 1.22 times the sum of their covalent radii plus 0.1 Å, and hollows of different stacking aren't told apart.", "search": "The learned potential PET-MAD began 18 scans and 40 guesses with the bonds half made, and refined the lowest, which it also tried at 24 other places. Another learned potential climbed from 32 copies of the lowest tops. DFT tried 2 of the lowest paths, and a lower one may exist. Moves between sites and conformers are taken to be faster than the step. One calculator jumped between all these structures, which is the likely cause of any warning on its trajectory's energy.", "known_errors": ["Against 15 barriers of small molecules on Ru, Rh, Ir and NiAl, derived from measurements (three are those of functionals that match molecular beams, one of them RPBE), the mean absolute error was 0.41 eV (46% of the mean size) in rev-vdW-DF2, 0.50 (55%) in r²SCAN+rVV10, 0.35 (39%) in optB88-vdW and 0.16 (18%) in RPBE. On average rev-vdW-DF2 put the 7 from the gas 0.56 eV (77%) too low, the 5 splittings on the surface 0.29 eV (31%) too low and the 3 recombinations 0.28 eV (22%) too high. In rev-vdW-DF2, 29 differences between them of over 0.2 eV (0.87 on average) were 58% off, and 86% had the right sign. So rev-vdW-DF2 missed our pass mark (0.2 eV and 25%, with differences under 50% off and 85% right in sign). RPBE met it. Trends between faces are barely tested. No measured case had a halogen, a precursor or a large ligand, or was on Mo or a silicide.", "In all 26 whole reactions that were checked against tabulated enthalpies (of metal halides, carbonyls and RuO₄), all four methods put the way from the gaseous precursor to the film too far uphill, by a mean 1.6 to 1.9 eV a molecule (47% to 57% of the mean size). Their spread doesn't show this error, and how it's shared among the steps is unknown.", "A random 162 steps were searched again on PET-MAD alone, about three times as hard and from another seed. In rev-vdW-DF2 its top was over 0.1 eV lower (about 14% of a typical barrier) in 24, and that much higher in 11. Only 10 of the lower ones were converged saddles that lead to the products, and those were at most 0.5 eV lower.", "As a test of the program alone, VASP made r²SCAN+rVV10 single points on the same structures for 1099 steps of smaller fragments without spin. Its barriers differed from our DFT code's by a mean 0.004 eV (0.6% of their mean size), and by at most 0.03."], "outcome": "The top is a saddle that was converged on DFT's forces, with a negative curvature along its mode. DFT relaxations from its two sides gave the structures before and after it. Those could stop at 0.05 eV/Å, so either may be a shelf and no true minimum.", "top_above_the_reactants_eV": {"rev-vdW-DF2": 0.44, "r²SCAN+rVV10": 0.48, "optB88-vdW": 0.51, "RPBE": 0.52, "range": "0.08 eV, 16% of their mean size (0.07 eV without RPBE)"}, "reaction_energy_eV": {"rev-vdW-DF2": -0.81, "r²SCAN+rVV10": -0.91, "optB88-vdW": -0.7, "RPBE": -0.93, "range": "0.23 eV, 27% of their mean size (0.21 eV without RPBE)", "signs": "agree"}, "rates": {"about": "By transition-state theory, at kT/h over the highest in free energy of the top and the two sides, with no tunnelling, diffusion or count of equivalent paths. Where two fragments meet, a constant is per site, and is to be multiplied by both coverages. The adsorbate's atoms vibrate harmonically on a rigid slab, with imaginary modes and those under 50 cm⁻¹ raised to that, which understates the entropy of what is loosely bound.", "°C": [200, 300, 400], "forward": {"rev-vdW-DF2_zero_point_change_to_the_top_eV": -0.01, "rev-vdW-DF2_prefactor_over_the_top_at_300_°C_per_s": "5.5e+12", "log10_rate_constant_per_s": {"rev-vdW-DF2": [8.2, 9.0, 9.6], "r²SCAN+rVV10": [7.8, 8.7, 9.3], "optB88-vdW": [7.4, 8.3, 9.0], "RPBE": [7.4, 8.3, 9.0], "range": [0.8, 0.7, 0.6], "range_without_RPBE": [0.8, 0.7, 0.6]}}, "backward": {"rev-vdW-DF2_zero_point_change_to_the_top_eV": -0.01, "rev-vdW-DF2_prefactor_over_the_top_at_300_°C_per_s": "1.0e+12", "log10_rate_constant_per_s": {"rev-vdW-DF2": [-1.2, 1.1, 2.8], "r²SCAN+rVV10": [-2.7, -0.1, 1.7], "optB88-vdW": [-0.8, 1.5, 3.0], "RPBE": [-3.3, -0.6, 1.3], "range": [2.5, 2.1, 1.7], "range_without_RPBE": [1.9, 1.6, 1.3]}}}, "in_rev-vdW-DF2": {"apart": {"NbBr5*": "Nb to 2 Nb and 5 Si; Br to 1 Nb (×2); Br to 1 Si (×2)", "Si*": "Si to 1 Nb and 3 Si", "NbBr4*": "Nb to 2 Nb and 5 Si; Br to 1 Si (×2); Br to 1 Nb (×2)", "SiBr*": "Si to 2 Nb and 2 Si"}, "along_the_path": {"before": {"eV_against_the_top_on_the_structures_mesh": -0.08, "parting_Nb1–Br2_Å": 2.85, "forming_Br2–Si7_Å": 3.92, "bonded": "Nb to 2 Nb and 5 Si; Br to 1 Si (×2); Br to 1 Nb (×2); Si to 2 Nb and 3 Si"}, "top": {"eV_against_the_top_on_the_structures_mesh": 0.0, "parting_Nb1–Br2_Å": 3.48, "forming_Br2–Si7_Å": 3.39, "bonded": "Nb to 2 Nb and 4 Si; Br to 1 Si (×2); Br to 1 Nb (×2); Si to 2 Nb and 3 Si"}, "after": {"eV_against_the_top_on_the_structures_mesh": -1.12, "parting_Nb1–Br2_Å": 5.63, "forming_Br2–Si7_Å": 2.25, "bonded": "Nb to 2 Nb and 5 Si; Br to 1 Si; Br to 1 Nb (×2); Si to 2 Nb and 2 Si"}}, "at_the_top": {"bonds_to_the_slab_Å": {"Nb1–Si(s)": [2.53, 2.83, 3.08, 3.15], "Nb1–Nb(s)": [3.3, 3.36], "Br2–Si(s)": [2.34], "Br3–Si(s)": [2.35], "Br5–Nb(s)": [2.66], "Br6–Nb(s)": [2.67], "Si7–Si(s)": [2.39, 2.41, 2.85], "Si7–Nb(s)": [2.68, 2.82]}, "own_bonds_Å": {"Nb1–Br3": 2.94, "Nb1–Br4": 2.59, "Nb1–Br5": 2.69, "Nb1–Br6": 2.72}, "bader_charge_e": -1.39, "bader_charges_e": {"Nb1": 1.3, "Br2": -0.57, "Br3": -0.55, "Br4": -0.5, "Br5": -0.47, "Br6": -0.47, "Si7": -0.14}, "work_function_eV": {"clean": 4.98, "with_it": 5.45}, "d_band_centre_of_the_bonded_atoms_when_clean_eV": 0.62, "largest_move_of_a_slab_atom_Å": 0.44, "wavenumbers_cm-1": "29i 45 50 55 60 66 81 98 107 113 117 156 158 166 169 172 174 191 199 218 273", "structure_Å": "Nb1 0.00 0.00 1.34; Br2 3.34 0.30 2.28; Br3 0.17 -2.82 2.15; Br4 0.13 -0.01 3.93; Br5 0.43 2.59 1.95; Br6 -2.51 -0.82 1.97; Si7 6.14 0.16 0.38; Si(s) -0.02 -0.07 -1.48; Nb(s) 0.81 2.47 -0.68; Nb(s) -2.45 -1.09 -0.69; Si(s) 1.81 -1.56 -0.61; Si(s) 2.75 0.88 0.09; Si(s) -1.66 1.36 0.02; Si(s) -0.74 -2.98 -0.01; Si(s) 6.66 0.53 -2.40; Nb(s) 4.24 -0.55 -1.58; Nb(s) 7.23 -1.71 -1.20; Si(s) 4.96 2.01 -0.62; Si(s) 8.32 0.76 -0.37"}}, "notes": ["Past the top further bonds part, to give NbBr3* + SiBr* + Br*, so the path doesn't end at the equation's products, and any backward rate follows only from detailed balance."], "run_times": ["a search for a fragment's poses with the learned potential PET-MAD (93 atoms): 1,424 s on 16 vCPUs (Intel Xeon).", "a search for a step's saddles with the learned potential PET-MAD (94 atoms): 3,046 s on 16 vCPUs (Intel Xeon).", "rev-vdW-DF2 search for a saddle and its ends in our DFT code, with the learned potential PET-MAD choosing the steps, 2 runs (94 atoms): 406 to 461 s each on 16 vCPUs (AMD EPYC).", "rev-vdW-DF2 relaxation of a slab in our DFT code (87 atoms): 33 s on 16 vCPUs (AMD EPYC).", "rev-vdW-DF2 single point on a slab in our DFT code, with a search for lower electronic states, 3 runs (87 to 94 atoms): 16 to 244 s each on 16 vCPUs (AMD EPYC).", "r²SCAN+rVV10 single point on a slab in our DFT code, with a search for lower electronic states, 2 runs (87 to 94 atoms): 89 to 585 s each on 16 vCPUs (AMD EPYC, Intel Xeon).", "optB88-vdW single point on a slab in our DFT code, with a search for lower electronic states, 2 runs (87 to 94 atoms): 48 to 71 s each on 16 vCPUs (AMD EPYC, Intel Xeon).", "RPBE single point on a slab in our DFT code, with a search for lower electronic states, 2 runs (87 to 94 atoms): 24 to 124 s each on 16 vCPUs (AMD EPYC, Intel Xeon).", "searches for saddles and their ends with a learned potential, and not DFT (94 atoms): 11 s on one shared H100.", "rev-vdW-DF2 force constants of an adsorbate by finite differences in our DFT code, 2 runs (94 atoms): 229 to 800 s each on 16 vCPUs (AMD EPYC, Intel Xeon)."]}